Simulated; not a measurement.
{"formula": "K3Pm2DyS6", "space_group": "C2/m", "property": "refractive index and optical absorption", "method": {"name": "r²SCAN+rVV10 by independent particles, moved to HSE06's gap, without excitons, local fields, phonons or spin–orbit coupling", "program": "our DFT code", "known_error": "We have no test with 4f electrons held in the core, and in our tests on 54 other crystals with direct gaps over 1.2 eV, it missed the refractive index measured below the gap by 3% on average."}, "notes": ["The 4f electrons of Pm and Dy are held in the core, so every transition from or to them is missing, and the real crystal can absorb light below these onsets.", "The onsets share the error of HSE06's gap. In our tests on six semiconductors with 4f electrons in the core, HSE06's gap was narrower than the measured one, mostly an edge of absorption, by 0.35 eV on average and by up to 0.6.", "Coordinates of k are in the reciprocal axes of the conventional cell.", "The remaining notes are on the crystal's structure and ground state.", "Pm and Dy are calculated as trivalent, with their 4f electrons held in the core, so those moments and levels are left out. Their PAW files are pslibrary's, regenerated with an added f projector that was set by agreement with VASP.", "The gap in r²SCAN+rVV10 is usually too narrow, but the 4f levels that are left out, above all Pr's and Tb's, can really lie inside a wide gap, and make the real one narrower still."], "structure": {"cell": {"a": 7.098, "b": 12.295, "c": 7.653, "beta": 108.02}, "sites": [["K", "2a", 0, 0, 0], ["K", "4g", 0, 0.3324, 0], ["Pm", "4h", 0, 0.1665, 0.5], ["Dy", "2d", 0, 0.5, 0.5], ["S", "4i", 0.2431, 0, 0.7078], ["S", "8j", 0.2324, 0.3368, 0.7077]], "relaxed_in": "r²SCAN+rVV10", "starting_structure": "a calculated one from the Alexandria database"}, "values": {"refractive_index_at_long_wavelengths": 2.17, "electronic_permittivity": 4.7, "refractive_index_at_589_nm": 2.27, "refractive_index_at_589_nm_by_polarisation": {"perpendicular to the ab plane": 2.18, "along b": 2.32, "along a": 2.32}, "birefringence_at_long_wavelengths": 0.114, "birefringence_at_589_nm": 0.144, "abbe_number": 14, "onset_of_direct_absorption_at_1_per_μm_eV": 3.72, "onset_above_band_gap_eV": 0.56, "onset_of_direct_absorption_at_10_per_μm_eV": 3.82, "direct_absorption_at_589_nm_per_μm": 0, "efficiency_of_an_ideal_solar_cell_0.5_μm_thick_by_direct_absorption_percent": 0.5}, "ground_state": {"method": "r²SCAN+rVV10", "program": "our DFT code", "energy_above_hull_meV_per_atom": 2, "magnetic_order_without_4f_moments": "none"}, "notes_on_the_results": {"notes": ["Every transition is moved up by 0.62 eV, which makes the least direct gap 3.52 eV, as in HSE06. The band gap in HSE06 is 3.16 eV, and without phonons nothing is absorbed between the two.", "The transition across r²SCAN+rVV10's least direct gap, at a point near k = (0, 0.89, 0), is forbidden or nearly so: its Kane energy 2|p|²/m is under 0.01 eV. The first transition at that point whose mean Kane energy is 1 eV or more lies 0.30 eV higher.", "The polarisations' onsets lie close together: their spread, from where one reaches 1 per μm to where all do, is 0.06 eV.", "Up to 11 eV, the mean ε₂, smoothed by 0.1 eV, has peaks of 7.0 at 4.5 eV, 7.8 at 7.3 eV and 7.4 at 8.1 eV.", "Sunlight (AM1.5G) offers 1.2 mA/cm² above the band gap of 3.16 eV, of which a film 500 nm thick on a mirror, with no reflection at its front, absorbs 0.2 by direct transitions. With only the radiative loss of a perfect absorber with that gap, a film's efficiency would be 0.5%. With so indirect a gap a real film also absorbs with a phonon's help, as silicon does, and could be far more efficient."]}, "run_times": {"this_property": ["Our DFT code, HSE06 single point with band energies (12 atoms, 30 k-points, bands at 5 k-points): 3.3 min on 16 vCPUs (Intel Xeon).", "Our DFT code, r²SCAN+rVV10 single point with independent-particle optics (12 atoms, 4×4×4 k-mesh, 121 bands, k·p interpolation between the k-points): 98 s on 4 vCPUs (Intel Xeon).", "Our DFT code, r²SCAN+rVV10 single point with independent-particle optics (12 atoms, 4×4×4 k-mesh, 1 k-point for the optics, 41 empty bands): 43 s on 4 vCPUs (Intel Xeon).", "Together these used 63 vCPU-minutes."]}}